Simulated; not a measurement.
{"formula": "Sr4Pd2In3", "space_group": "C2/m", "property": "orbital make-up of the electronic states", "method": {"name": "r²SCAN, with Löwdin's projections of the states", "program": "our DFT code", "known_error": "In our tests on 61 crystals, our DFT code and VASP agreed within 0.05 eV on a centre and 1 point on a share nine times in ten, but another choice of orbitals often changes a share by 10 to 60% of itself, and typically moves a centre by 0.1 eV, or by 0.3 for an early metal's d and 0.7 for a metal's p."}, "notes": ["Our DFT code projects the states on free atoms' orbitals, made orthogonal by Löwdin's method, and our own script averages over energy, so counts and shares are approximate.", "A shell's centre is the mean energy of the middle 80% of its filled states, over all its element's atoms, and its marks are the means around their 10% and 90% points. Its count includes its share of the bonds, so a formally empty shell has one too.", "Energies are from the Fermi level, and states are counted down to −12 eV, or −17 for In 5s and In 5p. A shell may have gaps between its marks, so its centre is a mean and needn't be a level. Weight in a distant band can pull a mark far out, and the centre too.", "Densities of states are of both spins, and are converged to about 5%, except beside narrow peaks and in dips. Those at the Fermi level are averaged over about 0.1 eV, so beside a steep edge they take in its tail.", "The rest of the states lies in shells that aren't named, such as most elements' outer s, or in no orbital, as between the atoms. Most metals' empty p shells aren't projected on, so their neighbours' counts and shares take in part of that weight.", "The empty d shell of Sr is projected on for the shares, and not for the counts.", "The d shell of Sr is wide enough to take in part of the neighbours' states, so its weight at the Fermi level can be too high.", "These states are calculated without spin–orbit coupling, which would split In 5p."], "values": {"filled_shells": {"Pd 4d": {"electrons_per_atom": 9.5, "centre_eV": -3.04, "lower_mark_eV": -3.7, "upper_mark_eV": -2.2}, "In 5s": {"electrons_per_atom": 1.5, "centre_eV": -5.35, "lower_mark_eV": -7.2, "upper_mark_eV": -1.5}, "In 5p": {"electrons_per_atom": 2.7, "centre_eV": -1.84, "lower_mark_eV": -4.5, "upper_mark_eV": -0.3}}, "states_at_the_fermi_level_per_eV_per_atom": 0.45, "mean_states_per_eV_per_atom_in_ranges_from_the_fermi_level": {"−1.5 to 0 eV": 0.53, "−0.3 to 0 eV": 0.52, "0 to 0.3 eV": 0.48, "0 to 1.5 eV": 0.68}, "shares_at_the_fermi_level_percent": {"Sr 4d": 41, "In 5p": 36, "Pd 4d": 7, "In 5s": 3, "the rest": 13}, "states_at_the_fermi_level_per_eV_per_atom_of_its_element": {"Sr 4d": 0.41, "Pd 4d": 0.15, "In 5s": 0.037, "In 5p": 0.48}}, "structure": {"cell": {"a": 17.103, "b": 4.326, "c": 8.018, "beta": 111.53}, "sites": [["Sr", "4i", 0.2265, 0, 0.1754], ["Sr", "4i", 0.4225, 0, 0.6296], ["Pd", "4i", 0.4067, 0, 0.0575], ["In", "2a", 0, 0, 0], ["In", "4i", 0.0977, 0, 0.7227]], "relaxed_in": "r²SCAN", "starting_structure": "a calculated one from the Alexandria database"}, "ground_state": {"method": "r²SCAN", "program": "our DFT code", "energy_above_hull_meV_per_atom": 79, "magnetic_order": "none"}, "notes_on_the_results": {"notes": ["Within 1.5 eV of the Fermi level the density of states, per eV and atom and averaged over about 0.1 eV, is highest (0.81) at +1.35 eV. Within 1.5 eV of the Fermi level it is lowest (0.44) at −0.05 eV."]}, "run_times": {"this_property": ["Our DFT code, r²SCAN single point with density of states, 2 runs (9 atoms, 405 k-points, 2,304-point k-mesh for the density of states): 68 to 70 s each on 16 vCPUs (AMD EPYC).", "Of these, the runs added for the analysis of the shells (methods run: r²SCAN) used 19 vCPU-minutes.", "Of these, the runs added for the analysis of the Fermi level (methods run: r²SCAN) used 18 vCPU-minutes.", "A calculation may also rest on runs that weren't added for it."]}}